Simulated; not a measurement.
{"formula": "MoIr2Si3", "space_group": "Pmc2_1", "property": "orbital make-up of the electronic states", "method": {"name": "r²SCAN, with Löwdin's projections of the states", "program": "our DFT code", "known_error": "In our tests on 61 crystals, our DFT code and VASP agreed within 0.05 eV on a centre and 1 point on a share nine times in ten, but another choice of orbitals often changes a share by 10 to 60% of itself, and typically moves a centre by 0.1 eV, or by 0.3 for an early metal's d and 0.7 for a metal's p."}, "notes": ["Our DFT code projects the states on free atoms' orbitals, made orthogonal by Löwdin's method, and our own script averages over energy, so counts and shares are approximate.", "A shell's centre is the mean energy of the middle 80% of its filled states, over all its element's atoms, and its marks are the means around their 10% and 90% points. Its count includes its share of the bonds, so a formally empty shell has one too.", "Energies are from the Fermi level, and states are counted down to −12 eV, or −17 for Mo 4d and Si 3p. A shell may have gaps between its marks, so its centre is a mean and needn't be a level. Weight in a distant band can pull a mark far out, and the centre too.", "Densities of states are of both spins, and are converged to about 5%, except beside narrow peaks and in dips. Those at the Fermi level are averaged over about 0.1 eV, so beside a steep edge they take in its tail.", "The rest of the states lies in shells that aren't named, such as most elements' outer s, or in no orbital, as between the atoms. Most metals' empty p shells aren't projected on, so their neighbours' counts and shares take in part of that weight.", "These states are calculated without spin–orbit coupling, which would split Ir 5d."], "values": {"filled_shells": {"Mo 4d": {"electrons_per_atom": 5.6, "centre_eV": -2.4, "lower_mark_eV": -6.3, "upper_mark_eV": -0.4}, "Ir 5d": {"electrons_per_atom": 8.1, "centre_eV": -3.22, "lower_mark_eV": -6.2, "upper_mark_eV": -0.7}, "Si 3p": {"electrons_per_atom": 2.6, "centre_eV": -4.05, "lower_mark_eV": -7.8, "upper_mark_eV": -1.1}}, "states_at_the_fermi_level_per_eV_per_atom": 0.72, "mean_states_per_eV_per_atom_in_ranges_from_the_fermi_level": {"−1.5 to 0 eV": 0.75, "−0.3 to 0 eV": 0.8, "0 to 0.3 eV": 0.43, "0 to 1.5 eV": 0.25}, "shares_at_the_fermi_level_percent": {"Ir 5d": 45, "Mo 4d": 29, "Si 3p": 18, "the rest": 7}, "states_at_the_fermi_level_per_eV_per_atom_of_its_element": {"Mo 4d": 1.26, "Ir 5d": 0.98, "Si 3p": 0.26}}, "structure": {"cell": {"a": 3.433, "b": 9.272, "c": 5.45}, "sites": [["Mo", "2a", 0, 0.1028, 0], ["Ir", "2a", 0, 0.2159, 0.4951], ["Ir", "2b", 0.5, 0.4757, 0.4967], ["Si", "2a", 0, 0.3787, 0.8286], ["Si", "2b", 0.5, 0.0689, 0.6634], ["Si", "2b", 0.5, 0.284, 0.1797]], "relaxed_in": "r²SCAN", "starting_structure": "a calculated one from the Alexandria database"}, "ground_state": {"method": "r²SCAN", "program": "our DFT code", "energy_above_hull_meV_per_atom": 105, "magnetic_order": "none"}, "notes_on_the_results": {"notes": ["Within 1.5 eV of the Fermi level the density of states, per eV and atom and averaged over about 0.1 eV, is highest (0.84) at −0.50 eV. Within 1.5 eV of the Fermi level it is lowest (0.19) at +0.75 eV."]}, "run_times": {"this_property": ["Our DFT code, r²SCAN single point with density of states (12 atoms, 280 k-points, 1,596-point k-mesh for the density of states): 43 s on 16 vCPUs (Intel Xeon)."]}}